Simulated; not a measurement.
{"formula": "Cs2CuZnCl6", "space_group": "I4/mmm", "property": "relaxed structure and formation energy", "method": {"name": "r²SCAN+U+rVV10 (U = 3 eV on Cu)", "program": "dft", "known_error": "On oxides, oxysalts and halides of mono- and divalent Cu in our tests, each left out of the fit of its elements' energies, it missed measured formation enthalpies by 0.02 eV per atom on average. Its competing phases and elements may have used any of our builds. Put on one zero, their energies agreed within 0.13 meV per atom in nine of ten, but about one magnetic run in fifty ended in another state."}, "notes": ["A learned potential took the relaxation's first steps, and DFT finished it. No distortion of lower symmetry was looked for, except any that an order of spins or orbitals brings, so the crystal may be unstable against one.", "The hull is built from a list of measured and predicted phases of these elements, in the same method. Most of those were relaxed by a learned potential and then loosely by DFT, which in a few left the potential's cell as it was.", "The energies of the metals with a U, and of O₂, F₂ and Cl₂, each have a shift that is fitted to measured formation enthalpies.", "A label such as Cl1 counts that element's sites, in the structure's order.", "The formation energy is relative to bcc Cs, Cu's fitted energy, hcp Zn and Cl₂'s fitted energy.", "Our list of phases has no other structure of this formula, so none was compared.", "Its gap is called direct or indirect in the zone of the magnetic cell, which is twice as large as the crystal's primitive cell and folds its bands.", "In our tests on five chlorides and bromides, the gap in r²SCAN with a U was up to 1.5 eV too narrow.", "r²SCAN+U+rVV10 can choose the wrong magnetic order, or give one to a crystal that really has none."], "caution": "Some of these results are doubtful; see the notes after them.", "structure": {"cell": {"a": 7.056, "c": 10.364}, "sites": [["Cs", "4d", 0, 0.5, 0.25], ["Cu", "2a", 0, 0, 0], ["Zn", "2b", 0, 0, 0.5], ["Cl", "4e", 0, 0, 0.2867], ["Cl", "8h", 0.2304, 0.2304, 0]], "relaxed_in": "r²SCAN+U+rVV10 (U = 3 eV on Cu)", "before_relaxation": {"source": "a calculated one from the Alexandria database", "space_group": "I4/mmm", "cell": {"a": 7.288, "c": 10.866}, "sites": [["Cs", "4d", 0, 0.5, 0.25], ["Cu", "2a", 0, 0, 0], ["Zn", "2b", 0, 0, 0.5], ["Cl", "4e", 0, 0, 0.2986], ["Cl", "8h", 0.2236, 0.2236, 0]]}}, "values": {"formation_energy_eV_per_atom": -1.584, "energy_above_hull_meV_per_atom": 30, "band_gap_eV": 1.32, "gap_is_direct": false, "least_direct_gap_eV": 1.35, "density_g_per_cm3": 3.91, "volume_Å3_per_atom": 25.8, "magnetic_order": "antiferromagnetic", "kind_of_order_is_decided_in_this_method": true, "net_moment_μB_per_formula_unit": 0.0, "dimensions_of_bonding": 3, "is_polar": false, "nearest_neighbours_Å": {"Zn–Cl": 2.21, "Cu–Cl": 2.3, "Cs–Cl": 3.55}, "neighbours": {"Cs": "12 Cl (4 at 3.55 and 8 at 3.60 Å) [CsCl₁₂ cuboctahedron]", "Cu": "6 Cl (4 at 2.30 and 2 at 2.97 Å)", "Zn": "6 Cl (2 at 2.21 and 4 at 2.69 Å, the nearest two 180° apart) [ZnCl₆ octahedron, uneven bonds]", "Cl1": "1 Zn at 2.21 Å, 1 Cu at 2.97 Å (Zn–Cl–Cu 180°) and 4 Cs at 3.55 Å", "Cl2": "1 Cu at 2.30 Å, 1 Zn at 2.69 Å (Cu–Cl–Zn 180°) and 4 Cs at 3.60 Å"}, "lowest_mixture_of_other_formulas": [{"formula": "CsCuCl3", "space_group": "P6_122", "share_of_atoms": 0.5, "formation_energy_eV_per_atom": -1.427, "structure_is_from": "the Materials Project"}, {"formula": "CsZnCl3", "space_group": "Pnma", "share_of_atoms": 0.5, "formation_energy_eV_per_atom": -1.8, "structure_is_from": "our own calculations"}], "energy_above_that_mixture_meV_per_atom": 30}, "notes_on_the_results": {"notes": ["Through its 6 Cl, Cu shares corners with 6 Zn. Through its 6 Cl, Zn shares corners with 6 Cu. That count leaves out Cs.", "Occupations of the d shells' natural orbitals, out of 1 for each spin, with U = 3 eV on Cu: Cu, majority 1.00 × 3, 0.99 × 2 and minority 1.00 × 3, 0.99, 0.48.", "The electrons with a U may settle in several states, and this is the lowest that a search found in this cell."]}, "run_times": {"relaxation_and_ground_state": ["The learned potential PET-MAD, first guess at the structure, which DFT may not use (10 atoms): 10 s on 4 vCPUs (AMD EPYC).", "r²SCAN+U+rVV10 single point, 11 runs: from 4 s (10 atoms, 32 k-points, spin-polarised, light settings) to 30 s (10 atoms, 144 k-points, spin-polarised) on 4 vCPUs, summing to 2.7 min.", "r²SCAN+U+rVV10 single point, 3 runs (spin-polarised): from 7 s (20 atoms, 16 k-points, light settings) to 40 s (20 atoms, 108 k-points) on 16 vCPUs (Intel Xeon), summing to 63 s.", "r²SCAN+U+rVV10 search for the lowest filling of the orbitals, 2 runs (spin-polarised, light settings): 16 s (10 atoms, 2×2×2 k-mesh) and 29 s (20 atoms, 4 k-points) on 4 vCPUs (Intel Xeon).", "r²SCAN+U+rVV10 relaxation (10 atoms, 75 k-points, spin-polarised, 5 steps): 10 s on 16 vCPUs (Intel Xeon).", "r²SCAN+U+rVV10 single point (20 atoms, 81 k-points, spin-polarised): 2.4 min on 16 vCPUs (Intel Xeon).", "r²SCAN+U+rVV10 single point with band energies, 2 runs (20 atoms, 108 k-points, spin-polarised): 45 s (bands at 28 k-points) and 62 s (bands at 55 k-points) on 16 vCPUs (Intel Xeon).", "Together these used 1.7 vCPU-hours."]}}